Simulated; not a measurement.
{"formula": "SbS2", "space_group": "P2_1", "property": "spin–orbit splittings at the band edges", "method": {"name": "r²SCAN with spin–orbit coupling", "program": "dft", "known_error": "In our tests on 11 semiconductors with no atom heavier than tellurium, r²SCAN's split-off energies were typically 5% under the measured ones (in Carrier and Wei, arXiv:cond-mat/0403409), while its gaps are usually too narrow, and its spin splittings have had only one test against measurement (Sakano et al., arXiv:1205.3005)."}, "notes": ["The bands, and so the gap, were made self-consistent with spin–orbit coupling, with no atom moved.", "Coordinates of k are in the reciprocal axes of the conventional cell.", "The remaining notes are on the crystal's structure and ground state.", "The gap in r²SCAN+rVV10 is typically 20 to 30% too narrow, by our tests."], "structure": {"cell": {"a": 7.214, "b": 10.329, "c": 8.07, "beta": 106.3}, "sites": [["Sb", "2a", 0.0103, 0, 0.131], ["Sb", "2a", 0.087, 0.0069, 0.6484], ["Sb", "2a", 0.3257, 0.763, 0.4566], ["Sb", "2a", 0.3993, 0.7649, 0.9697], ["S", "2a", 0.0726, 0.7692, 0.628], ["S", "2a", 0.0757, 0.7683, 0.1576], ["S", "2a", 0.2363, 0.4683, 0.1707], ["S", "2a", 0.2517, 0.4816, 0.7022], ["S", "2a", 0.3271, 0.998, 0.9471], ["S", "2a", 0.3293, -0.0002, 0.4702], ["S", "2a", 0.346, 0.2834, 0.1983], ["S", "2a", 0.3624, 0.2969, 0.7269]], "relaxed_in": "r²SCAN+rVV10", "starting_structure": "a guess, made by putting other elements into another crystal's structure, and relaxing or resizing it with learned potentials"}, "values": {"r²SCAN_gap_without_the_coupling_eV": 1.29, "r²SCAN_gap_with_the_coupling_eV": 1.25, "valence_top_at": "near k = (0.08, 0, 0)", "conduction_bottom_at": "near k = (0.2, 0.01, 0.18)", "valence_spin_splitting_meV": 2, "conduction_spin_splitting_meV": 39}, "ground_state": {"method": "r²SCAN+rVV10", "program": "dft", "energy_above_hull_meV_per_atom": 21, "magnetic_order": "none"}, "notes_on_the_results": {"notes": ["Without the coupling, neither edge is a threefold level that lies clear of the other bands, so no split-off energy is given.", "Spins at the valence edge: the band's two branches lie 2.1 meV apart. The edge lies 0.076 Å⁻¹ from Γ, where time reversal makes them meet, and 3.2 meV higher than the band there. That is more than the splitting, so the edge has been moved by something else, and no linear coefficient describes it.", "Spins at the conduction edge: the band's two branches lie 39 meV apart, with their spins roughly along [3 0 2]. The edge is a valley away from the k-points at which time reversal makes them meet, so it has no linear coefficient. Of such points the band comes nearest to the edge at Γ, 10 meV higher, near which its branches part by 2αk, with α of 0.21 eV Å roughly along [1 0 0], 0.06 roughly along [0 0 1], and next to nothing at right angles to both.", "The remaining notes are on the crystal's structure and ground state.", "Another structure of this formula, one built by analogy with a form of BiS₂, in space group C2/m, whose strongest bonds, judged by their lengths, form layers, lies 14 meV per atom below the crystal."]}, "run_times": {"this_property": ["r²SCAN single point (24 atoms, 20 k-points): 26 s on 4 vCPUs (AMD EPYC).", "r²SCAN single point (24 atoms, 72 k-points): 24 s on 16 vCPUs (AMD EPYC).", "r²SCAN single point with band energies, 3 runs (24 atoms, 20 k-points): from 9 s (bands at 10 k-points) to 24 s (bands at 68 k-points) on 16 vCPUs (AMD EPYC), summing to 51 s.", "r²SCAN+SOC single point with band energies (24 atoms, 20 k-points, with a search for the band edges over many further k-points): 3.6 min on 16 vCPUs (AMD EPYC).", "Together these used 80 vCPU-minutes."]}}